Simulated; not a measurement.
{"formula": "Sr3Ni2Cu2Sb4", "space_group": "P-3m1", "property": "plasma frequency and Fermi velocity", "method": {"name": "r²SCAN+rVV10", "program": "The DFT code and BoltzTraP2 26.3.1", "known_error": "In our tests on 28 metals, its plasma frequencies missed the measured ones by 13% in the median and were mostly too high, most of all in the magnets Fe and FeSn, at 1.7 and 2.6 times the measured."}, "notes": ["BoltzTraP2 interpolated the bands from 256 irreducible k-points. The sums over the Fermi surface are at 300 K, without spin–orbit coupling. The plasma frequency is Drude's, unscreened. All electrons are taken to have one mean free path λ, which isn't calculated. Correlations that make electrons heavier are left out."], "values": {"plasma_frequency_eV": 2.99, "rms_fermi_velocity_1e5_m_per_s": 4.12, "resistivity_times_mean_free_path_1e-16_ohm_m2": 25.1, "lowest_plasma_frequency_eV": 0.34, "highest_plasma_frequency_eV": 3.65, "resistivity_times_mean_free_path_along_best_axis_1e-16_ohm_m2": 16.9, "resistivity_times_mean_free_path_along_worst_axis_1e-16_ohm_m2": null}, "structure": {"cell": {"a": 4.382, "c": 16.253}, "sites": [["Sr", "1a", 0, 0, 0], ["Sr", "2c", 0, 0, 0.2787], ["Ni", "2d", "1/3", "2/3", 0.4354], ["Cu", "2d", "1/3", "2/3", 0.8585], ["Sb", "2d", "1/3", "2/3", 0.1383], ["Sb", "2d", "1/3", "2/3", 0.587]], "relaxed_in": "r²SCAN+rVV10", "starting_structure": "a calculated one from the Alexandria database"}, "ground_state": {"method": "r²SCAN+rVV10", "program": "dft", "energy_above_hull_meV_per_atom": 86, "magnetic_order": "none"}, "notes_on_the_results": {"notes": ["The plasma frequency is 3.65 eV in the ab plane and 0.34 along c, with a root mean square of 2.99. On their own k-mesh, these sums have 0.50 states per eV and atom at the Fermi level.", "The resistivity times λ is 16.9 × 10⁻¹⁶ Ω m² in the ab plane and 1100 along c, with a harmonic mean of 25.1. A product of over 999 isn't given as a value, since it is only rough, and the k-mesh's noise can make it far too low."]}, "run_times": {"this_property": ["r²SCAN+rVV10 single point with band energies, 5 runs (11 atoms, 225 k-points): from 7 s (bands at 38 k-points) to 53 s (bands at 320 k-points) on 16 vCPUs, summing to 2.1 min.", "BoltzTraP2, band interpolation and Boltzmann transport, 3 runs (11 atoms, 9 bands): from 4 s (38 irreducible k-points) to 4 s (256 irreducible k-points) on 4 vCPUs (AMD EPYC), summing to 12 s.", "Together these used 34 vCPU-minutes."]}}